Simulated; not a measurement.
{"formula": "BaHfGe2O7", "space_group": "C2", "property": "electronic permittivity and Born charges", "method": {"name": "HSE06 perturbation theory, with the ions held, on the structure from r²SCAN", "program": "dft", "known_error": "In our tests of HSE06 on 19 crystals without moments, the electronic permittivity was typically 2% from the measured one, and at worst 35% too low."}, "notes": ["The indices and the reflectance, at normal incidence, hold well below the gap and above the vibrations, and the polarisability is by Clausius and Mossotti's relation. A single permittivity is a mean over directions, and the single index and the reflectance follow from the mean electronic permittivity. The principal indices are listed lowest first, and the birefringence is their spread.", "Tensors have x along a and y in the plane of a and b, and a Born tensor is that of the atom at its site's listed position, with a row for each direction of the field. An element's sites are numbered in the structure's order.", "The structure's stability wasn't tested in HSE06.", "The values leave out spin–orbit coupling.", "The remaining notes are on the crystal's structure and ground state.", "The gap in r²SCAN is typically 20 to 30% too narrow, by our tests."], "values": {"electronic_permittivity": 3.31, "refractive_index": 1.82, "principal_refractive_indices": [1.796, 1.816, 1.849], "birefringence": 0.053, "reflectance_below_the_gap": 0.085, "electronic_polarisability_Å3_per_formula_unit": 16.4, "electronic_permittivity_tensor": [[3.38, 0, 0.08], [0, 3.3, 0], [0.08, 0, 3.26]], "born_charges_e": [{"site": "Ba", "mean": 2.69, "tensor": [[2.89, 0, 0.34], [0, 2.82, 0], [0.32, 0, 2.38]]}, {"site": "Hf", "mean": 5.31, "tensor": [[5.63, 0, -0.01], [0, 5.16, 0], [0.27, 0, 5.15]]}, {"site": "Ge", "mean": 3.59, "tensor": [[3.67, -0.24, 0.06], [-0.34, 3.41, -0.27], [-0.06, -0.13, 3.69]]}, {"site": "O1", "mean": -2.04, "tensor": [[-3.04, 0, 0.41], [0, -1.49, 0], [0.51, 0, -1.59]]}, {"site": "O2", "mean": -2.15, "tensor": [[-1.76, -0.25, -0.78], [-0.19, -2.15, -0.26], [-0.82, -0.39, -2.55]]}, {"site": "O3", "mean": -2.18, "tensor": [[-1.79, 0.56, -0.37], [0.68, -2.74, 1.12], [-0.43, 0.99, -2.0]]}, {"site": "O4", "mean": -2.24, "tensor": [[-2.86, -0.37, 0.72], [-0.32, -1.76, 0.63], [0.75, 0.68, -2.11]]}]}, "structure": {"cell": {"a": 7.376, "b": 8.92, "c": 4.867, "beta": 99.07}, "sites": [["Ba", "2a", 0, 0, 0], ["Hf", "2a", 0, 0.5867, 0], ["Ge", "4c", 0.2142, 0.2646, 0.4328], ["O", "2b", 0, 0.1857, 0.5], ["O", "4c", 0.1346, 0.7647, 0.2578], ["O", "4c", 0.1658, 0.4292, 0.2378], ["O", "4c", 0.2045, 0.6263, 0.7727]], "relaxed_in": "r²SCAN", "starting_structure": "a calculated one from the Alexandria database"}, "ground_state": {"method": "r²SCAN", "program": "dft", "energy_above_hull_meV_per_atom": 49, "magnetic_order": "none"}, "run_times": {"this_property": ["HSE06 single point (11 atoms, 16 k-points): 9 s on 16 vCPUs (Intel Xeon).", "HSE06 DFPT permittivity and Born charges with their ground state (11 atoms, 16 k-points, further k-points of its own for the field's response): 56 s on 16 vCPUs (Intel Xeon).", "Together these used 17 vCPU-minutes."]}}